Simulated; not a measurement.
{"formula": "Ba2SiTe2Se2", "space_group": "P2_1/m", "property": "band gap", "method": {"name": "HSE06, without phonons or spin–orbit coupling, but for the values that name the coupling", "program": "dft", "known_error": "In our tests on 150 semiconductors to which it gave 1 to 4 eV, HSE06 missed the measured gap by 0.3 eV on average, and was up to about 1 eV too narrow in ionic ones."}, "notes": ["HSE06's band edges were sought on its k-mesh, at points where the ground state's bands lie at or near their edges, and where its own levels pointed to a narrower gap. So a place that symmetry doesn't fix is usually taken from those bands, and is only rough.", "The change that spin–orbit coupling makes to the gap is from HSE06 made self-consistent with it.", "In our tests on 16 gaps under 4 eV, HSE06 with the coupling was 0.2 eV narrower than measured on average, and it can be 1 eV narrower in an ionic crystal.", "Coordinates of k are in the reciprocal axes of the conventional cell."], "values": {"band_gap_eV": 2.3, "gap_type": "indirect, but nearly direct", "valence_top_at": "Γ", "conduction_bottom_at": "near k = (0.26, 0.03, 0.04)", "least_direct_gap_eV": 2.33, "least_direct_gap_at": "Γ", "band_gap_with_spin_orbit_eV": 2.16, "least_direct_gap_with_spin_orbit_eV": 2.18}, "structure": {"cell": {"a": 7.318, "b": 7.169, "c": 9.363, "beta": 108.69}, "sites": [["Ba", "2e", 0.2111, 0.25, 0.0485], ["Ba", "2e", 0.2442, 0.25, 0.5628], ["Si", "2e", 0.7959, 0.25, 0.2057], ["Te", "2e", 0.6019, 0.25, 0.3835], ["Te", "2e", 0.6282, 0.25, 0.9261], ["Se", "4f", 0.0037, 0.4998, 0.7393]], "relaxed_in": "r²SCAN+rVV10", "starting_structure": "a calculated one from the Open Quantum Materials Database"}, "ground_state": {"method": "r²SCAN+rVV10", "program": "dft", "energy_above_hull_meV_per_atom": 0, "band_gap_eV": 1.88, "band_gap_with_spin_orbit_eV": 1.75, "magnetic_order": "none"}, "notes_on_the_results": {"notes": ["At their nearest, the two edges' k-points lie 0.25 Å⁻¹ apart."]}, "run_times": {"this_property": ["HSE06 single point with band energies, 2 runs (14 atoms): 25 s (12 k-points, bands at 2 k-points) and 44 s (24 k-points, bands at 4 k-points) on 16 vCPUs (AMD EPYC).", "HSE06+SOC single point with band energies (14 atoms, 12 k-points, bands at 2 k-points): 1.8 min on 32 vCPUs (AMD EPYC).", "Together these used 77 vCPU-minutes."]}}